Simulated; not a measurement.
{"formula": "Rb2CaPbCl6", "space_group": "P2_1/c", "property": "effective masses", "method": {"name": "r²SCAN+rVV10 without spin–orbit coupling or phonons, as the bare bands' conductivity masses, averaged over each edge's carriers at 300 K", "program": "The DFT code and BoltzTraP2 26.3.1"}, "notes": ["A carrier's mass is the harmonic mean over directions.", "The distance to the next band is the least at one k-point, among the states within 0.1 eV of the edge.", "Spin–orbit coupling on its heavy atoms can change the masses markedly.", "Spin–orbit coupling splits a degenerate valence top, and can make the holes' density-of-states mass lighter.", "Coordinates of k are in the reciprocal axes of the conventional cell.", "The remaining notes are on the crystal's structure and ground state.", "Without spin–orbit coupling, the gap in r²SCAN+rVV10 of a halide of Tl or Pb is typically about 10% too narrow.", "With spin–orbit coupling a gap in r²SCAN+rVV10 is usually too narrow, so it needn't be nearer the real one than the gap without."], "caution": "Some of these results are doubtful; see the notes after them.", "values": {"electron_mass_mₑ": 1.2, "electron_masses_by_direction_mₑ": {"along b": 0.72, "at 9° from a": 1.4, "at 9° from the normal to the ab plane": 2.7}, "electron_density_of_states_mass_mₑ": 1.5, "effective_density_of_conduction_states_at_300_K_per_cm3": 4.6e+19, "conduction_bottom_at": "zone-boundary point k = (0.5, 0, −1)", "distance_to_the_next_conduction_band_eV": 0.0, "hole_mass_mₑ": 3.0, "hole_masses_by_direction_mₑ": {"at 15° from [10−1]": 2.7, "at 21° from the normal to the ab plane": 2.9, "along b": 3.5}, "hole_density_of_states_mass_mₑ": 3.9, "effective_density_of_valence_states_at_300_K_per_cm3": 1.9e+20, "valence_top_at": "zone-boundary point k = (0, 0.5, 0.5)", "distance_to_the_next_valence_band_eV": 0.0}, "structure": {"cell": {"a": 7.372, "b": 7.817, "c": 13.03, "beta": 124.51}, "sites": [["Rb", "4e", 0.2252, 0.0732, 0.7495], ["Ca", "2a", 0, 0, 0], ["Pb", "2d", 0.5, 0, 0.5], ["Cl", "4e", 0.1352, 0.2046, 0.4513], ["Cl", "4e", 0.2542, 0.6901, 0.4526], ["Cl", "4e", 0.3377, 0.0227, 0.2428]], "relaxed_in": "r²SCAN+rVV10", "starting_structure": "a calculated one from the Alexandria database"}, "ground_state": {"method": "r²SCAN+rVV10", "program": "dft", "energy_above_hull_meV_per_atom": 18, "magnetic_order": "none"}, "notes_on_the_results": {"notes": ["Two bands meet at the valence top, to within 5 meV."], "on_the_method": {"known_error": "We have no test on bands as narrow as its holes', whose masses depend strongly on the functional, and whose real carriers often hop as small polarons."}}, "run_times": {"this_property": ["r²SCAN+rVV10 single point with band energies, 5 runs (20 atoms, 18 k-points): from 6 s (bands at 33 k-points) to 1.8 min (bands at 320 k-points) on 16 vCPUs, summing to 4.0 min.", "BoltzTraP2, band interpolation and Boltzmann transport (20 atoms, 8 bands, 491 irreducible k-points): 3 s on 4 vCPUs (AMD EPYC).", "Together these used 64 vCPU-minutes."]}}